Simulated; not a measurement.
{"formula": "Rh4PtZn2Sn", "space_group": "P4/mmm", "property": "Bader charges", "method": {"name": "r²SCAN, with Bader's analysis of the density", "program": "our DFT code", "known_error": "In our tests on over 100 crystals, our DFT code's and VASP's mean charges of an element differed by 0.01 e in the median, and by about 0.3 e at most, in perchlorates, where our DFT code's match a calculation with all the electrons."}, "notes": ["A Bader charge is not an oxidation state: in a salt it's usually smaller, and in an alloy it also counts how the atoms share the space.", "Our own script averages the atoms' charges, and gives any maximum of the density on a bond between two like atoms of a non-metal or metalloid to those atoms.", "Electrons between the atoms, as in an electride, count as an atom's unless the density has a maximum there.", "The values leave out spin–orbit coupling."], "values": {"mean_charges_e": {"Rh": -0.36, "Pt": -0.39, "Zn": 0.51, "Sn": 0.82}, "mean_basin_volumes_Å3": {"Rh": 15.9, "Pt": 16.8, "Zn": 10.8, "Sn": 14.5}}, "structure": {"cell": {"a": 4.467, "c": 5.836}, "sites": [["Rh", "4i", 0, 0.5, 0.2458], ["Pt", "1a", 0, 0, 0], ["Zn", "1b", 0, 0, 0.5], ["Zn", "1c", 0.5, 0.5, 0], ["Sn", "1d", 0.5, 0.5, 0.5]], "relaxed_in": "r²SCAN", "starting_structure": "a calculated one from the Open Quantum Materials Database"}, "ground_state": {"method": "r²SCAN", "program": "our DFT code", "energy_above_hull_meV_per_atom": 103, "magnetic_order": "none"}, "run_times": {"this_property": ["Our DFT code, r²SCAN single point with Bader charges (8 atoms, 768 k-points): 36 s on 4 vCPUs (Intel Xeon)."]}}